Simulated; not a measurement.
{"formula": "YCoP", "space_group": "P6_3/mmc", "property": "plasma frequency and Fermi velocity", "method": {"name": "r²SCAN", "program": "The DFT code and BoltzTraP2 26.3.1", "known_error": "In our tests on 28 metals, its plasma frequencies missed the measured ones by 13% in the median and were mostly too high, most of all in the magnets Fe and FeSn, at 1.7 and 2.6 times the measured."}, "notes": ["BoltzTraP2 interpolated the bands from 10829 irreducible k-points. The sums over the Fermi surface are at 300 K, without spin–orbit coupling. The plasma frequency is Drude's, unscreened. All electrons are taken to have one mean free path λ, which isn't calculated. Correlations that make electrons heavier are left out.", "These are the figures of the magnetic order that is given, and can change much with that order.", "The remaining notes are on the crystal's structure and ground state.", "r²SCAN puts the magnetic metals Cr, Fe and Co too low in energy beside many of their compounds, so one that has been made can seem unstable, most of all where that element is among its competing phases.", "r²SCAN can give a metal moments that are too large, or that the real one lacks, and can choose the wrong order."], "caution": "The crystal's structure or ground state is in some doubt; see the notes after the results.", "structure": {"cell": {"a": 3.825, "c": 15.955}, "sites": [["Y", "2a", 0, 0, 0], ["Y", "2b", 0, 0, 0.25], ["Co", "4f", "1/3", "2/3", 0.1277], ["P", "4f", "1/3", "2/3", 0.624]], "relaxed_in": "r²SCAN", "starting_structure": "a guess, made by putting other elements into another crystal's structure, and relaxing or resizing it with learned potentials"}, "values": {"plasma_frequency_eV": 3.85, "rms_fermi_velocity_1e5_m_per_s": 4.57, "resistivity_times_mean_free_path_1e-16_ohm_m2": 16.5, "lowest_plasma_frequency_eV": 1.65, "highest_plasma_frequency_eV": 4.57, "resistivity_times_mean_free_path_along_best_axis_1e-16_ohm_m2": 12.2, "resistivity_times_mean_free_path_along_worst_axis_1e-16_ohm_m2": 58.5, "spin_polarisation_of_current_percent": 15}, "ground_state": {"method": "r²SCAN", "program": "dft", "energy_above_hull_meV_per_atom": 169, "magnetic_order": "ferromagnetic", "kind_of_order_is_decided_in_this_method": false}, "notes_on_the_results": {"notes": ["The plasma frequency is 4.57 eV in the ab plane and 1.65 along c, with a root mean square of 3.85.", "The resistivity times λ is 12.2 × 10⁻¹⁶ Ω m² in the ab plane and 58.5 along c, with a harmonic mean of 16.5.", "The mean plasma frequency is 2.92 eV for the majority spin and 2.51 eV for the minority spin, which add in squares. In these sums the two spins have 0.19 and 0.27 states per eV and atom, with root-mean-square velocities of 5.44 and 3.87 × 10⁵ m/s. With one relaxation time, the current's spin polarisation is 15%, in favour of the majority spin.", "These figures aren't quite converged: between the two densest k-meshes that were used, the lowest, the middle and the highest plasma frequency differ by 0.10, 0.00 and 0.00 eV.", "The remaining notes are on the crystal's structure and ground state.", "Another structure of this formula, one from Alexandria in space group I4_1md, lies 6 meV per atom below the crystal.", "The magnetic order is undecided, since the lowest states are too close to rank with confidence."]}, "run_times": {"this_property": ["r²SCAN single point with band energies, 39 runs (12 atoms, 676 k-points, spin-polarised): from 20 s (bands at 38 k-points) to 73 s (bands at 570 k-points) on 16 vCPUs, summing to 30 min.", "BoltzTraP2, band interpolation and Boltzmann transport, 5 runs (12 atoms, 23 bands): from 9 s (38 irreducible k-points) to 30 s (1,519 irreducible k-points) on 4 vCPUs (AMD EPYC), summing to 69 s.", "BoltzTraP2, band interpolation and Boltzmann transport, 2 runs (12 atoms, 23 bands): 86 s (3,780 irreducible k-points) and 13 min (10,829 irreducible k-points) on 32 vCPUs (AMD EPYC).", "Together these used 16 vCPU-hours."]}}